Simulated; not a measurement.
{"material": "amorphous Zr₆₇Nb₁₈P₁₅", "family": "amorphous metals", "design": {"base": "Zr", "second": "P", "second_percent": 15, "third": "Nb", "third_percent": 18, "fourth": null, "fourth_percent": 0}, "nominal_atomic_percent": {"Nb": 18.0, "P": 15.0, "Zr": 67.0}, "method": "One cell of this glass, which learned potentials quenched from the melt and DFT then relaxed. One cell's values scatter about the glass's. So fast a quench leaves more disorder than a real glass has, and the composition may really crystallise or unmix. VASP then calculated the cells in r²SCAN at one k-point, without spin. A cell counts as relaxed if no force is over 0.15 eV/Å. For the moduli, our DFT code relaxed the atoms of this cell further, to a tolerance of 0.01 eV/Å, in r²SCAN at one k-point, at VASP's volume and with spin treated as in VASP. No atom moved by more than 0.02 Å. Our DFT code then relaxed the atoms again under each of six strains, at ±1%. A cell gives no moduli if an atom then moves by over 0.15 Å. One k-point is coarse for a metal, so a finer mesh could move the moduli either way. The moduli are Voigt's averages, an upper bound. Neighbours are counted within the mean of their solid-angle shells (but within 0.4 Å of the sum of their covalent radii for a pair of B or P with B, Si, P or Ge), and their means are over the atoms. The mean bond length averages each kind of bond's median. The formation energy is from the elements' crystals and molecules, whose runs had their own cutoff and k-meshes, with no correction.", "check_against_measurements": {"summary": "Against measurements on amorphous metals, this method's mean error, and its root-mean-square error in a change, were: density 3% high and 9% (31 cases); Young's modulus 9% low and 17% (58 cases, and 2 with no value). Over amorphous materials of all sorts, they were 1% high and 2% for 50 bond lengths, and 1% high and 13% for 53 coordination numbers. No formation energy or thermal conductivity was compared. Magnetisations were compared almost only for alloys rich in Fe, Co and Ni. The spins start parallel, so a dilute alloy can keep a moment here and really be no ferromagnet, as Co₄₅Y₅₅ did, with 0.12 T. Moduli for which DFT relaxed the atoms under strain, as here, weren't compared with measurements. In those that were, a learned potential proposed how the atoms shift, which relaxes them less fully, and so gives stiffer values. So this record's method is probably further below measured moduli, on average, than that comparison shows.", "properties": {"density": {"bar": "missed, with an error in a change of 9%, against a bar of 5.5% and 80% for predicting no change", "least_change_taken_as_resolved": "10%"}, "Young's modulus": {"bar": "unchecked", "least_change_taken_as_resolved": "22%"}}}, "atoms_in_the_cell": {"Nb": 17, "P": 15, "Zr": 65}, "density_g_per_cm3": 6.629, "youngs_modulus_gpa": 97.385, "mean_coordination": 12.165, "mean_bond_length_angstrom": 3.106, "formation_energy_ev_per_atom": -0.381, "bulk_modulus_gpa": 114.461, "shear_modulus_gpa": 35.851, "failures": [], "structure_from_the_learned_potential": {"cubic_cell_side_angstrom": 12.601, "positions_angstrom": {"Nb": [[6.326, 9.673, 0.963], [8.779, 10.622, 0.874], [5.609, 2.33, 2.76], [12.073, 7.384, 7.176], [0.514, 8.08, 4.472], [4.43, 4.807, 4.554], [7.554, 8.371, 6.751], [1.223, 10.028, 2.247], [11.732, 7.059, 2.343], [6.582, 4.94, 2.47], [2.929, 0.155, 3.793], [9.912, 8.123, 5.141], [0.9, 2.301, 2.392], [2.951, 6.286, 11.475], [9.518, 12.459, 2.983], [4.417, 5.305, 9.295], [5.785, 4.873, 6.995]], "P": [[0.819, 2.014, 7.779], [3.216, 2.816, 3.325], [11.552, 6.08, 4.925], [5.446, 1.117, 11.302], [2.566, 9.029, 10.76], [2.983, 7.056, 4.601], [11.7, 7.795, 9.927], [8.976, 1.231, 5.194], [11.098, 1.518, 1.858], [10.703, 8.871, 0.873], [11.99, 12.333, 10.782], [8.817, 1.627, 9.662], [1.56, 12.508, 1.626], [1.32, 10.578, 4.728], [8.467, 5.029, 0.8]], "Zr": [[1.418, 4.455, 0.534], [10.968, 2.885, 4.248], [3.646, 3.068, 11.018], [11.794, 10.31, 6.342], [8.371, 7.679, 1.858], [7.358, 3.381, 4.961], [0.345, 1.728, 12.286], [6.768, 0.19, 0.938], [9.369, 5.79, 6.516], [11.102, 4.129, 1.149], [2.042, 7.143, 2.043], [7.1, 6.555, 4.778], [12.227, 5.331, 11.249], [5.195, 11.154, 6.138], [3.629, 9.577, 4.009], [10.082, 12.035, 8.799], [1.432, 4.061, 9.488], [0.445, 8.28, 12.229], [4.713, 11.078, 11.335], [10.518, 10.098, 11.113], [3.447, 2.782, 7.935], [10.633, 9.883, 3.318], [11.384, 0.85, 6.55], [12.209, 4.239, 6.875], [12.446, 12.561, 3.805], [4.778, 0.289, 8.829], [2.609, 5.526, 6.745], [7.559, 8.907, 11.077], [4.153, 11.347, 1.8], [4.013, 4.64, 1.382], [2.025, 12.306, 6.598], [9.309, 2.982, 7.458], [6.267, 6.269, 12.139], [3.774, 8.636, 0.414], [3.527, 1.431, 0.739], [7.527, 12.157, 10.67], [6.665, 0.123, 4.048], [0.265, 10.113, 9.23], [4.825, 7.753, 6.501], [11.695, 11.541, 0.942], [4.668, 1.862, 5.605], [2.06, 8.857, 6.632], [1.622, 7.137, 9.166], [6.488, 3.016, 9.352], [9.696, 8.764, 8.417], [4.867, 8.045, 9.766], [1.508, 2.427, 5.287], [7.2, 9.725, 3.829], [11.457, 2.248, 9.572], [7.442, 6.258, 9.099], [5.139, 7.314, 2.766], [1.744, 0.591, 9.691], [8.57, 2.529, 2.144], [8.891, 11.112, 5.9], [7.345, 0.736, 7.361], [9.791, 6.911, 11.829], [1.678, 11.221, 11.969], [9.139, 3.834, 11.111], [3.288, 10.474, 8.68], [9.799, 0.846, 12.135], [6.733, 10.409, 8.542], [6.454, 3.183, 12.588], [1.165, 4.98, 3.803], [10.533, 5.526, 9.053], [9.471, 5.337, 3.4]]}}, "structure_relaxed_by_dft": {"cubic_cell_side_angstrom": 12.593, "positions_angstrom": {"Nb": [[6.302, 9.658, 0.865], [8.764, 10.577, 0.799], [5.623, 2.362, 2.727], [12.071, 7.413, 7.212], [0.554, 8.111, 4.477], [4.42, 4.813, 4.54], [7.523, 8.358, 6.805], [1.174, 9.965, 2.239], [11.748, 7.077, 2.381], [6.576, 4.943, 2.517], [2.941, 0.101, 3.779], [9.925, 8.19, 5.092], [0.905, 2.279, 2.394], [2.897, 6.202, 11.419], [9.48, 12.419, 2.951], [4.446, 5.227, 9.307], [5.859, 4.961, 6.995]], "P": [[0.814, 2.033, 7.802], [3.221, 2.795, 3.327], [11.595, 6.109, 4.961], [5.517, 1.05, 11.313], [2.53, 9.014, 10.745], [2.977, 7.046, 4.579], [11.657, 7.828, 9.916], [8.955, 1.279, 5.12], [11.066, 1.574, 1.874], [10.726, 8.895, 0.893], [11.961, 12.375, 10.837], [8.823, 1.63, 9.708], [1.559, 12.493, 1.626], [1.399, 10.606, 4.708], [8.435, 5.081, 0.82]], "Zr": [[1.366, 4.498, 0.549], [10.987, 2.95, 4.302], [3.702, 2.994, 10.997], [11.844, 10.3, 6.353], [8.369, 7.678, 1.908], [7.334, 3.424, 5.012], [0.359, 1.826, 12.244], [6.797, 0.129, 0.984], [9.371, 5.821, 6.55], [11.06, 4.188, 1.198], [2.019, 7.134, 2.008], [7.162, 6.601, 4.793], [12.179, 5.327, 11.224], [5.246, 11.07, 6.124], [3.684, 9.538, 3.943], [10.143, 12.071, 8.796], [1.475, 4.003, 9.656], [0.406, 8.279, 12.196], [4.676, 11.038, 11.3], [10.512, 10.101, 11.095], [3.434, 2.779, 7.95], [10.581, 9.915, 3.325], [11.361, 0.854, 6.528], [12.281, 4.304, 6.926], [12.448, 12.553, 3.84], [4.828, 0.289, 8.803], [2.631, 5.507, 6.722], [7.497, 8.836, 10.937], [4.102, 11.277, 1.733], [3.981, 4.589, 1.343], [2.061, 12.315, 6.624], [9.347, 2.991, 7.441], [6.211, 6.239, 12.102], [3.761, 8.539, 0.374], [3.55, 1.392, 0.716], [7.56, 12.002, 10.658], [6.602, 0.168, 4.056], [0.283, 10.137, 9.262], [4.824, 7.728, 6.454], [11.663, 11.584, 0.982], [4.625, 1.874, 5.613], [2.103, 8.841, 6.623], [1.575, 7.092, 9.15], [6.525, 2.979, 9.271], [9.694, 8.809, 8.329], [4.755, 7.96, 9.645], [1.458, 2.335, 5.251], [7.23, 9.787, 3.753], [11.45, 2.285, 9.609], [7.467, 6.254, 9.176], [5.108, 7.261, 2.703], [1.734, 0.577, 9.708], [8.543, 2.513, 2.249], [8.89, 11.128, 5.872], [7.362, 0.737, 7.358], [9.723, 6.985, 11.813], [1.626, 11.187, 11.973], [9.122, 3.864, 11.13], [3.258, 10.509, 8.664], [9.738, 0.834, 12.199], [6.696, 10.397, 8.515], [6.471, 3.147, 12.584], [1.202, 4.95, 3.776], [10.462, 5.526, 9.057], [9.487, 5.362, 3.468]]}}, "run_times": ["tight r²SCAN relaxation in our DFT code, 6 runs (97 to 103 atoms): 35 to 94 s each on 16 vCPUs (AMD EPYC, Intel Xeon).", "r²SCAN relaxations in our DFT code at a strain of each sign, 27 runs (97 to 103 atoms): 53 to 207 s each on 16 vCPUs (AMD EPYC, Intel Xeon)."]}